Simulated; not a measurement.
{"formula": "MgPt4In3", "space_group": "I4/mmm", "property": "electric field gradients and quadrupole couplings", "method": {"name": "r²SCAN", "program": "dft", "known_error": "These runs use's own PAW data, which differ from the ground state's."}, "notes": ["The gradients are for atoms at rest. Vzz is the tensor's principal value of largest size. A coupling is the size of eQVzz/h, for the isotope's tabulated quadrupole moment Q (Stone, IAEA, INDC(NDS)-0833, 2021). A site's number counts its element's sites in the structure's order.", "Spin–orbit coupling is left out, which can move the gradients at and beside Pt and In. In our tests it moved some heavy elements' by next to nothing, and Bi's in Bi₂Se₃ by over half.", "At Mg, In1 and In2, a coarser mesh of k-points may change the gradient by up to a quarter, or by 0.04 × 10²¹ V/m² where it is small.", "We haven't compared a gradient at Pt with measurement, so the known error doesn't cover it."], "structure": {"cell": {"a": 4.832, "c": 11.798}, "sites": [["Mg", "2a", 0, 0, 0], ["Pt", "8g", 0, 0.5, 0.1246], ["In", "2b", 0, 0, 0.5], ["In", "4e", 0, 0, 0.2463]], "relaxed_in": "r²SCAN", "starting_structure": "a calculated one from the Alexandria database"}, "values": {"sites": {"Mg": {"Vzz_1e21_V_per_m2": 0.14, "asymmetry": 0.0, "isotope": "25Mg", "quadrupole_coupling_size_MHz": 0.666, "highest_NQR_line_MHz": 0.2}, "Pt": {"Vzz_1e21_V_per_m2": -12.6, "asymmetry": 0.04, "Vzz_axis": "along c (towards a neighbouring Pt)"}, "In1": {"Vzz_1e21_V_per_m2": 4.35, "asymmetry": 0.0, "isotope": "115In", "quadrupole_coupling_size_MHz": 81.2, "highest_NQR_line_MHz": 13.5}, "In2": {"Vzz_1e21_V_per_m2": 0.3, "asymmetry": 0.0, "isotope": "115In", "quadrupole_coupling_size_MHz": 5.67, "highest_NQR_line_MHz": 0.945}}}, "ground_state": {"method": "r²SCAN", "program": "dft", "energy_above_hull_meV_per_atom": 90, "magnetic_order": "none"}, "notes_on_the_results": {"notes": ["By Löwdin's projections in the DFT code, Pt's d orbitals hold 9.20 electrons, and dxy + dx²−y² − (dxz + dyz)/2 − dz² is +0.09, with z along the axis of Vzz. These counts move charge from anions to cations, so they compare only between sites with like neighbours, and to about 0.03 electron. A positive imbalance makes Vzz more positive, but uneven p orbitals, which aren't counted, often outweigh it.", "The gradient at Pt is what is left of large parts that cancel."]}, "run_times": {"this_property": ["r²SCAN single point with electric field gradients (8 atoms, 3,087 k-points): 42 s on 4 vCPUs (Intel Xeon).", "r²SCAN single point with electric field gradients on a coarser k-mesh as a check (8 atoms, 1,600 k-points): 58 s on 4 vCPUs (Intel Xeon).", "r²SCAN single point (8 atoms, 600 k-points): 25 s on 4 vCPUs (Intel Xeon).", "Together these used 8.3 vCPU-minutes."]}}